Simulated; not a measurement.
{"material": "amorphous SiO₂/largely crystalline HfO₂ with an oxide layer of 75% Tb and 25% P", "family": "dipole layers between amorphous silica and largely crystalline hafnia", "design": {"dopant": "Tb", "codopant": "P", "share": 25}, "added_cations_1e14_per_cm2": {"P": 1.81, "Tb": 5.44}, "method": "Learned potentials made this structure. NEP89 quenched the two films, and PET-MAD relaxed them, and then, with every mass set to 25 u, melted the middle of the stack at 5000 K, held it at 3200 K for 4.5 ps, cooled it to 1400 K in 9 ps and then to 100 K, and relaxed it. r²SCAN in our DFT code at 500 eV (PAW, Γ point, dipole correction) then relaxed it for up to 12 steps, towards 0.12 eV/Å. Atoms tagged 0 stayed where the potentials put them, and those tagged 2 moved as one body. The undoped stacks' and crystalline oxides' values were calculated beforehand in our DFT code, with the same PAW files. A threshold shift is the vacuum step of a blank, which is the same stack with a layer of HfO₂, less this stack's. The learned potential is poor for open 4f shells, so it melted Y in place of Tb, and only the DFT relaxation tells the two apart. There Tb is trivalent, with its 4f electrons held in the core, so their levels are left out of the gap. In trials with P alone, no chain of bonds joined the silica to the hafnia in 3 of 16 cells. The shift of such a cell is that of two separate faces with the oxide between them, and not of a bonded gate stack.", "check_against_measurements": "This method missed its check: for six elements, differences between mean shifts were 0.32 V off, where 0.25 was allowed and predicting no change gives 0.44. That supports a large change's direction, and not its size. The other quantities are unchecked. No measured shift was compared for P. No measured shift was compared for Tb.", "limits": "There is no silicon channel, gate metal or fixed charge, and the layer was put at the interface by hand. The potentials have no explicit long-range electrostatics. PET-MAD's energies favour large dipoles more than r²SCAN's do, so it probably exaggerates differences between layers. The slab's free faces can set its gap. The melt's height is fixed by an assumed volume for each oxide, which the added thickness mostly repeats.", "note": "This is one small glass. Its step scatters from glass to glass by 0.6 to 1.2 V, depending on the layer, so only the mean of many is a prediction. A state's shares are as our DFT code divides it among the atoms, and another division would give other shares.", "caution": "Some of these results are doubtful; see the notes after them.", "zero_of_the_shifts": "The blank only adds HfO₂ to HfO₂, which should shift nothing, yet its vacuum step lies 0.26 ± 0.05 V from that of the stack with no layer, for an unknown cause. So the zero of these shifts is unsure by about that much, and those from the blank were mostly more negative than the measured ones.", "threshold_shift_of_all_cells_V": {"mean": -0.314, "standard_error": 0.079, "cells": 126, "mean_from_the_stack_with_no_layer": -0.048}, "r2SCAN": {"vacuum_step_hafnia_less_silica_eV": -1.054, "slab_gap_eV": 4.367, "highest_filled_state_shares": {"O": 0.95, "Si": 0.0, "Hf": 0.04, "Tb": 0.02, "P": 0.0}, "lowest_empty_state_shares": {"O": 0.39, "Si": 0.0, "Hf": 0.61, "Tb": 0.0, "P": 0.0}, "threshold_shift_V": -0.573, "largest_force_left_eV_per_angstrom": 0.078, "dopants": {"P": {"effective_coordination_number": 3.97, "oxygen_bond_angstrom": 1.538, "share_of_its_oxygens_on_Si": 0.0, "share_of_its_oxygens_on_Hf": 0.62}, "Tb": {"effective_coordination_number": 5.0, "oxygen_bond_angstrom": 2.251, "share_of_its_oxygens_on_Si": 0.31, "share_of_its_oxygens_on_Hf": 0.58}}, "Si_O_Si_bridges": 46, "oxygens_on_one_Si": 5, "O_O_bonds": 0}, "structure_from_the_learned_potentials": {"cell_angstrom": [10.5, 10.5, 30.0], "elements": "O O O Si O Si Si Si O O O O O O Si O Si Si O O O O O O Si O Si O O Si Si Si O Si O O O Si Si O O O O O O O O Si O O O Si O Si O O O O O O Si O Si O Si O Si O Si O Si O O O O O O O Hf O O O O O O Hf Hf Hf O Hf O Hf O O Hf O O O O O O O O O O Hf O O Hf O O O O Hf O Hf Hf O O O O Hf O Hf O O Hf O O O Hf Hf O O Hf Hf Hf Hf O Hf Hf O O Hf O O Tb O O Tb P Tb O Tb O O O O Tb O O Tb O O O P", "tags": "1010001111111110011110001100010101011111001110111010111000000010011100001121121121221222111112221212112112221122111122222121122111112122222122211111111111111111111111", "positions_angstrom": [[2.262, 9.373, 12.203], [4.009, 0.845, 5.985], [0.411, 1.534, 12.662], [4.506, 9.771, 6.1], [3.148, 3.468, 6.452], [2.521, 4.906, 7.049], [3.341, 4.865, 10.017], [8.9, 3.013, 9.498], [4.477, 0.085, 12.635], [2.044, 5.455, 10.771], [0.494, 4.251, 12.535], [7.853, 9.61, 12.3], [4.103, 8.367, 10.923], [7.332, 9.136, 14.757], [5.345, 1.689, 12.739], [4.399, 2.02, 8.345], [7.486, 9.611, 6.291], [4.131, 1.865, 9.969], [4.25, 2.142, 13.939], [3.345, 0.438, 10.272], [6.61, 0.995, 13.555], [7.993, 0.663, 6.15], [10.472, 0.589, 6.534], [8.596, 8.468, 5.877], [3.618, 9.847, 11.477], [6.528, 7.637, 11.433], [9.773, 7.464, 6.433], [3.448, 8.718, 5.389], [9.188, 4.302, 8.562], [0.143, 0.304, 13.708], [3.411, 1.947, 7.047], [7.364, 9.008, 10.912], [0.634, 7.739, 5.543], [10.216, 2.894, 12.125], [2.069, 1.305, 7.706], [10.488, 9.306, 13.031], [1.086, 6.902, 12.728], [7.712, 10.361, 13.764], [1.631, 5.399, 12.362], [7.606, 3.376, 10.439], [2.666, 6.396, 6.341], [0.243, 10.16, 8.93], [8.644, 8.72, 9.997], [3.364, 3.273, 10.319], [2.861, 5.018, 13.304], [9.349, 5.873, 6.36], [6.212, 9.78, 10.052], [0.977, 8.395, 12.117], [0.549, 8.168, 10.566], [8.902, 1.745, 8.428], [5.327, 1.814, 11.058], [9.834, 4.478, 7.074], [4.623, 5.692, 10.687], [7.446, 3.802, 12.058], [10.144, 2.764, 10.505], [1.863, 9.152, 7.229], [10.144, 7.732, 8.01], [6.03, 9.548, 5.518], [9.42, 3.087, 6.268], [0.948, 4.583, 7.222], [9.185, 1.55, 6.828], [3.348, 5.159, 8.406], [5.161, 7.2, 10.565], [7.209, 9.273, 7.854], [2.166, 7.961, 6.114], [3.108, 6.875, 15.794], [10.14, 8.696, 9.342], [7.524, 5.36, 12.384], [1.078, 0.036, 7.59], [4.611, 9.432, 7.698], [5.838, 8.989, 8.652], [5.655, 7.423, 9.04], [8.5, 2.895, 19.347], [5.366, 6.427, 14.722], [1.664, 4.244, 24.559], [2.965, 1.157, 17.049], [0.419, 9.458, 19.104], [4.103, 0.735, 24.609], [9.683, 0.692, 19.246], [6.104, 4.236, 20.858], [1.699, 2.498, 22.602], [5.876, 6.142, 18.927], [1.663, 0.744, 24.555], [6.916, 7.739, 24.56], [0.58, 0.713, 20.997], [5.54, 4.238, 23.086], [0.292, 4.241, 23.084], [8.209, 5.987, 24.184], [0.518, 4.281, 20.831], [6.86, 2.332, 20.431], [5.788, 9.439, 18.902], [1.918, 5.99, 20.421], [5.721, 7.769, 20.927], [4.106, 4.237, 24.61], [5.54, 0.736, 23.087], [9.353, 0.74, 24.611], [9.588, 0.935, 17.311], [1.701, 9.489, 22.601], [5.481, 2.268, 18.878], [9.356, 4.239, 24.609], [3.238, 9.298, 18.713], [8.379, 9.478, 18.844], [9.672, 2.492, 22.794], [3.01, 0.903, 20.082], [8.242, 7.863, 20.755], [8.207, 9.487, 24.185], [9.677, 9.492, 22.796], [4.424, 2.487, 22.796], [7.063, 9.558, 20.508], [3.031, 4.107, 20.169], [6.95, 5.99, 22.6], [9.675, 5.99, 22.79], [0.598, 2.29, 18.99], [2.004, 5.627, 17.025], [3.063, 7.713, 20.668], [9.955, 4.205, 18.838], [8.206, 2.489, 24.186], [4.425, 9.486, 22.793], [6.952, 9.484, 22.602], [6.915, 4.241, 24.556], [1.665, 7.738, 24.553], [4.359, 0.558, 18.356], [1.701, 5.986, 22.597], [9.664, 7.745, 19.334], [0.533, 7.63, 20.926], [4.426, 5.987, 22.793], [0.289, 0.743, 23.086], [5.378, 0.201, 16.62], [5.739, 0.672, 21.005], [3.69, 4.372, 16.595], [1.964, 9.538, 20.38], [1.853, 2.473, 20.538], [9.357, 7.737, 24.606], [8.216, 0.74, 20.66], [0.292, 7.738, 23.081], [5.544, 7.736, 23.086], [2.956, 5.986, 24.182], [2.955, 2.489, 24.185], [4.105, 7.736, 24.61], [7.076, 6.1, 20.519], [2.957, 9.486, 24.184], [6.949, 2.488, 22.603], [6.912, 0.738, 24.556], [4.505, 7.757, 19.178], [9.016, 4.966, 17.124], [8.546, 6.367, 15.112], [4.645, 4.338, 18.645], [8.714, 2.998, 12.722], [0.345, 6.437, 16.089], [0.909, 1.813, 16.703], [4.486, 7.472, 15.536], [7.246, 7.044, 13.619], [9.113, 0.509, 14.26], [3.725, 0.291, 15.057], [5.231, 7.772, 16.866], [4.34, 8.712, 14.682], [1.287, 0.48, 14.845], [0.692, 6.117, 18.77], [4.392, 4.294, 14.456], [6.051, 3.322, 12.807], [8.908, 7.472, 17.326], [7.045, 9.297, 16.985], [0.93, 3.965, 17.204], [8.818, 5.721, 19.674], [3.21, 6.184, 18.627], [9.344, 6.278, 16.398]]}, "structure_after_r2SCAN": {"cell_angstrom": [10.5, 10.5, 30.0], "elements": "O O O Si O Si Si Si O O O O O O Si O Si Si O O O O O O Si O Si O O Si Si Si O Si O O O Si Si O O O O O O O O Si O O O Si O Si O O O O O O Si O Si O Si O Si O Si O Si O O O O O O O Hf O O O O O O Hf Hf Hf O Hf O Hf O O Hf O O O O O O O O O O Hf O O Hf O O O O Hf O Hf Hf O O O O Hf O Hf O O Hf O O O Hf Hf O O Hf Hf Hf Hf O Hf Hf O O Hf O O Tb O O Tb P Tb O Tb O O O O Tb O O Tb O O O P", "tags": "1010001111111110011110001100010101011111001110111010111000000010011100001121121121221222111112221212112112221122111122222121122111112122222122211111111111111111111111", "positions_angstrom": [[2.277, 9.332, 12.175], [4.009, 0.845, 5.985], [0.43, 1.453, 12.578], [4.506, 9.771, 6.1], [3.148, 3.468, 6.452], [2.521, 4.906, 7.049], [3.355, 4.83, 10.008], [8.916, 2.999, 9.482], [4.6, -0.097, 12.557], [2.029, 5.388, 10.729], [0.486, 4.193, 12.535], [7.878, 9.718, 12.196], [4.071, 8.298, 10.861], [7.418, 8.96, 14.625], [5.388, 1.543, 12.706], [4.399, 2.02, 8.345], [7.486, 9.611, 6.291], [4.143, 1.83, 9.965], [4.215, 1.957, 13.82], [3.346, 0.404, 10.26], [6.6, 0.881, 13.646], [7.993, 0.663, 6.15], [10.472, 0.589, 6.534], [8.596, 8.468, 5.877], [3.634, 9.777, 11.425], [6.532, 7.637, 11.422], [9.773, 7.464, 6.433], [3.448, 8.718, 5.389], [9.188, 4.302, 8.562], [0.164, 0.178, 13.564], [3.411, 1.947, 7.047], [7.375, 9.002, 10.885], [0.634, 7.739, 5.543], [10.235, 2.834, 12.088], [2.069, 1.305, 7.706], [10.452, 9.204, 12.867], [1.142, 6.838, 12.684], [7.753, 10.275, 13.728], [1.639, 5.316, 12.322], [7.597, 3.245, 10.401], [2.666, 6.396, 6.341], [0.243, 10.16, 8.93], [8.667, 8.675, 9.997], [3.396, 3.242, 10.325], [2.881, 4.884, 13.211], [9.349, 5.873, 6.36], [6.212, 9.772, 10.039], [1.024, 8.312, 12.038], [0.626, 8.097, 10.481], [8.902, 1.745, 8.428], [5.35, 1.729, 11.034], [9.834, 4.478, 7.074], [4.639, 5.654, 10.674], [7.454, 3.68, 12.006], [10.175, 2.766, 10.469], [1.863, 9.152, 7.229], [10.144, 7.732, 8.01], [6.03, 9.548, 5.518], [9.42, 3.087, 6.268], [0.948, 4.583, 7.222], [9.185, 1.55, 6.828], [3.348, 5.159, 8.406], [5.172, 7.164, 10.552], [7.209, 9.273, 7.854], [2.166, 7.961, 6.114], [3.128, 6.436, 15.686], [10.158, 8.684, 9.336], [7.523, 5.252, 12.207], [1.078, 0.036, 7.59], [4.611, 9.432, 7.698], [5.838, 8.989, 8.652], [5.655, 7.423, 9.04], [8.459, 2.385, 19.206], [5.375, 6.21, 14.552], [1.622, 3.708, 24.404], [2.927, 0.708, 16.978], [0.399, 8.933, 18.962], [4.061, 0.199, 24.454], [9.645, 0.164, 19.123], [6.057, 3.72, 20.702], [1.658, 1.962, 22.448], [5.844, 5.639, 18.754], [1.621, 0.208, 24.401], [6.874, 7.203, 24.405], [0.538, 0.19, 20.847], [5.499, 3.702, 22.931], [0.251, 3.705, 22.929], [8.167, 5.451, 24.029], [0.474, 3.761, 20.669], [6.82, 1.817, 20.286], [5.762, 8.95, 18.763], [1.886, 5.482, 20.275], [5.681, 7.243, 20.77], [4.064, 3.701, 24.455], [5.499, 0.2, 22.932], [9.312, 0.204, 24.457], [9.504, 0.377, 17.186], [1.66, 8.953, 22.447], [5.445, 1.762, 18.755], [9.315, 3.703, 24.454], [3.207, 8.798, 18.579], [8.364, 8.95, 18.748], [9.63, 1.956, 22.639], [2.971, 0.393, 19.966], [8.2, 7.324, 20.622], [8.165, 8.951, 24.03], [9.635, 8.956, 22.641], [4.382, 1.951, 22.641], [7.027, 9.031, 20.373], [2.98, 3.59, 20.026], [6.909, 5.454, 22.446], [9.633, 5.454, 22.636], [0.547, 1.77, 18.844], [1.962, 5.162, 16.886], [3.031, 7.199, 20.524], [9.909, 3.7, 18.697], [8.164, 1.953, 24.032], [4.384, 8.95, 22.639], [6.91, 8.948, 22.448], [6.874, 3.705, 24.402], [1.623, 7.202, 24.398], [4.33, 0.058, 18.258], [1.66, 5.45, 22.442], [9.632, 7.222, 19.205], [0.498, 7.099, 20.782], [4.384, 5.451, 22.639], [0.248, 0.207, 22.931], [5.386, -0.173, 16.525], [5.696, 0.144, 20.849], [3.634, 3.92, 16.46], [1.932, 9.019, 20.236], [1.804, 1.958, 20.39], [9.315, 7.201, 24.451], [8.171, 0.225, 20.522], [0.251, 7.202, 22.926], [5.502, 7.2, 22.932], [2.915, 5.45, 24.027], [2.914, 1.953, 24.03], [4.064, 7.2, 24.455], [7.029, 5.58, 20.362], [2.915, 8.95, 24.029], [6.907, 1.952, 22.449], [6.871, 0.202, 24.402], [4.478, 7.257, 19.024], [8.994, 4.469, 16.96], [8.476, 5.939, 15.001], [4.6, 3.822, 18.504], [8.731, 2.906, 12.685], [0.311, 5.919, 15.899], [0.845, 1.337, 16.58], [4.44, 7.158, 15.416], [7.262, 6.855, 13.543], [9.172, 0.411, 14.205], [3.762, 0.054, 14.945], [5.212, 7.422, 16.732], [4.204, 8.415, 14.616], [1.347, 0.238, 14.664], [0.656, 5.629, 18.62], [4.391, 4.085, 14.37], [6.096, 3.179, 12.798], [8.929, 6.977, 17.2], [7.085, 8.951, 16.866], [0.915, 3.489, 17.092], [8.774, 5.201, 19.523], [3.171, 5.686, 18.494], [9.317, 5.789, 16.253]]}, "notes_on_the_results": {"known_limit": "Where our DFT code holds a lanthanide's 4f shell in the core, it uses pslibrary's PAW files with an added f projector. That projector was set by agreement with VASP, so a repeat in VASP isn't wholly independent. "}, "run_times": ["melt and quench of 2 cells with the learned potential PET-MAD, 64 runs (166 atoms): 2,420 to 5,360 s each on 4 vCPUs (AMD EPYC, Intel Xeon).", "r²SCAN relaxation in our DFT code, 128 runs (166 atoms): 146 to 1,028 s each on 16 vCPUs (AMD EPYC, Intel Xeon).", "HSE06 single point in our DFT code, 4 runs (166 atoms): 544 to 955 s each on 16 vCPUs (AMD EPYC, Intel Xeon)."]}